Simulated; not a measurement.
{"formula": "Pb3Po2I2", "space_group": "C2/m", "property": "refractive index and optical absorption", "method": {"name": "r²SCAN with spin–orbit coupling, by independent particles, with the shift that would give HSE06's gap without the coupling, and without excitons, local fields or phonons", "program": "dft"}, "notes": ["Optical spectrum by independent particles, in the DFT code with r²SCAN and spin–orbit coupling, on the structure that r²SCAN+rVV10 relaxed, without excitons, local fields or phonons. Each transition is smeared by 0.1 eV, which limits how well an onset is placed.", "The remaining notes are on the crystal's structure and ground state.", "Nearly all the compounds of Po from which the hull is built are copies of like elements' compounds, so a missing competing phase is likelier than usual.", "Without spin–orbit coupling, the gap in r²SCAN+rVV10 of a compound of Pb, Bi or Po can be far wider than the real one, as it is in PbTe and Bi₂Te₃.", "With spin–orbit coupling a gap in r²SCAN+rVV10 is usually too narrow, so it needn't be nearer the real one than the gap without."], "caution": "Some of these results are doubtful; see the notes after them.", "structure": {"cell": {"a": 15.279, "b": 4.649, "c": 7.893, "beta": 99.43}, "sites": [["Pb", "2a", 0, 0, 0], ["Pb", "4i", 0.2606, 0, 0.7798], ["Po", "4i", 0.3788, 0, 0.1478], ["I", "4i", 0.1183, 0, 0.3775]], "relaxed_in": "r²SCAN+rVV10", "starting_structure": "a guess, made by putting other elements into another crystal's structure, with its cell estimated from like compounds, by learned potentials and a fit to DFT's volumes"}, "values": {"refractive_index_at_589_nm": null, "onset_of_direct_absorption_at_1_per_μm_eV": null}, "ground_state": {"method": "r²SCAN+rVV10", "program": "dft", "energy_above_hull_meV_per_atom": 24, "magnetic_order": "none"}, "notes_on_the_results": {"notes": ["Since the unshifted direct gap with the coupling is so narrow, none of the figures in these notes is given as a value.", "Every transition is moved up by 0.13 eV, which without the coupling would make the least direct gap 1.27 eV, as in HSE06. The coupling narrows r²SCAN's least direct gap by 1.01 eV, to 0.13 eV, which the shift makes 0.26 eV. It narrows r²SCAN's band gap by 1.03 eV, and the same change turns the 1.18 eV in HSE06 into 0.16 eV.", "Averaged over polarisations, absorption reaches 1 per μm (10⁴ cm⁻¹) at 0.26 eV, which is 0.10 eV above the band gap of 0.16 eV, and 10 per μm at 0.31 eV. At 589 nm (2.10 eV) it is 49 per μm.", "Some polarisation reaches 1 per μm at 0.26 eV, and at 1.10 eV all of them do, a spread of 0.84 eV. The first polarisation lies along b and the last perpendicular to the ab plane, 90° apart.", "Up to 7 eV, the mean ε₂, smoothed by 0.1 eV, has peaks of 33 at 0.4 eV and 26 at 1.6 eV.", "With the ions held, the mean permittivity is 38.96 in the static limit, for a long-wave index of 6.24 and a birefringence of 5.528. At 589 nm the mean refractive index is 3.25 (2.93 along b, 2.79 at 3° from a and 4.38 nearly perpendicular to the ab plane), with a birefringence of 1.586. That photon's energy lies above the direct gap, so the index there is the real part of a complex one, and can change fast with the wavelength. The mean index doesn't rise from 656 nm to 486, where it is 3.12 and 3.03, so it has no Abbe number.", "Sunlight (AM1.5G) offers 69.0 mA/cm² above the band gap of 0.16 eV, of which a film 500 nm thick on a mirror, with no reflection at its front, absorbs 68.5 by direct transitions. With only the radiative loss of a perfect absorber with that gap, the film's efficiency would be 0.7%.", "Without the coupling, by the same functional and shift, absorption would reach 1 per μm at 1.28 eV, which is 0.10 eV above its band gap of 1.18 eV; the spread between polarisations would be 0.73 eV; at 589 nm the absorption would be 37 per μm and the index 5.28; the film's efficiency would be 26.1%.", "The shift exceeds the unshifted direct gap with the coupling, so the strength of the absorption near the edge is uncertain. With the coupling the unshifted direct gap is under 0.15 eV. In this sum one k-point at so narrow a gap stands for its whole cell of the mesh, or is missed, so the absorption near the edge and the permittivity can be out several times over."], "on_the_method": {"known_error": "Our tests don't cover a spectrum that fails its checks."}}, "run_times": {"this_property": ["r²SCAN single point, 2 runs (7 atoms): 4 s (36 k-points) and 26 s (128 k-points) on 4 vCPUs.", "r²SCAN single point with band energies, 4 runs (7 atoms, 36 k-points): from 7 s (bands at 10 k-points) to 23 s (bands at 61 k-points) on 4 vCPUs, summing to 58 s.", "HSE06 single point with band energies (7 atoms, 72 k-points, bands at 6 k-points): 37 s on 16 vCPUs (Intel Xeon).", "r²SCAN+SOC single point with band energies (7 atoms, 36 k-points, with a search for the band edges over many further k-points): 3.4 min on 16 vCPUs (Intel Xeon).", "r²SCAN+SOC ground state and band symmetries (7 atoms, 144 k-points): 93 s on 16 vCPUs (Intel Xeon).", "r²SCAN+SOC single point with independent-particle optics (7 atoms, 128 k-points, 1,024-point k-mesh for the optics, 94 empty bands): 25 min on 16 vCPUs (Intel Xeon).", "r²SCAN single point with independent-particle optics (7 atoms, 128 k-points, 1,024-point k-mesh for the optics, 47 empty bands): 2.9 min on 16 vCPUs (Intel Xeon).", "r²SCAN single point with independent-particle optics (7 atoms, 72 k-points, 47 empty bands, k·p interpolation between the k-points): 18 min on 4 vCPUs (Intel Xeon).", "Together these used 10 vCPU-hours."]}}